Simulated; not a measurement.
{"formula": "MnIn2Cl2F2", "space_group": "C2/m", "property": "relaxed structure and formation energy", "method": {"name": "r²SCAN+U+rVV10 (U = 1.7 eV on Mn)", "program": "dft", "known_error": "On oxides and halides with a U in our tests, it missed measured formation enthalpies by 0.03 eV per atom and volumes by 2% on average. Its competing phases and elements may have used any of our builds. Put on one zero, their energies agreed within 0.13 meV per atom in nine of ten, but about one magnetic run in fifty ended in another state."}, "notes": ["A learned potential took the relaxation's first steps, and DFT finished it. No distortion of lower symmetry was looked for, except any that an order of spins or orbitals brings, so the crystal may be unstable against one.", "The hull is built from a list of measured and predicted phases of these elements, in the same method. Most of those were relaxed by a learned potential and then loosely by DFT, which in a few left the potential's cell as it was.", "The energies of the metals with a U, and of O₂, F₂ and Cl₂, each have a shift that is fitted to measured formation enthalpies.", "In our tests on fluorides of Cr and Co, the method favoured the metal's higher valence by about 0.2 eV per metal atom, which bears on the energy above the hull.", "The formation energy is relative to Mn's fitted energy, fcc In, Cl₂'s fitted energy and F₂'s fitted energy.", "Our list of phases has no other structure of this formula, so none was compared.", "Its gap is called direct or indirect in the zone of the magnetic cell, which is twice as large as the crystal's primitive cell and folds its bands.", "In our tests on five chlorides and bromides, the gap in r²SCAN with a U was up to 1.5 eV too narrow. We have tested no fluoride, whose gap may be several eV too narrow.", "r²SCAN+U+rVV10 can choose the wrong magnetic order, or give one to a crystal that really has none."], "structure": {"cell": {"a": 12.344, "b": 3.646, "c": 7.002, "beta": 107.66}, "sites": [["Mn", "2a", 0, 0, 0], ["In", "4i", 0.2137, 0, 0.7242], ["Cl", "4i", 0.4818, 0, 0.7425], ["F", "4i", 0.1774, 0, 0.0509]], "relaxed_in": "r²SCAN+U+rVV10 (U = 1.7 eV on Mn)", "before_relaxation": {"source": "a calculated one from the Alexandria database", "space_group": "C2/m", "cell": {"a": 12.718, "b": 3.768, "c": 7.411, "beta": 109.87}, "sites": [["Mn", "2a", 0, 0, 0], ["In", "4i", 0.2095, 0, 0.735], ["Cl", "4i", 0.4752, 0, 0.7513], ["F", "4i", 0.1759, 0, 0.0514]]}}, "values": {"formation_energy_eV_per_atom": -1.779, "energy_above_hull_meV_per_atom": 28, "band_gap_eV": 2.34, "gap_is_direct": false, "least_direct_gap_eV": 2.65, "density_g_per_cm3": 4.35, "volume_Å3_per_atom": 21.45, "magnetic_order": "antiferromagnetic", "kind_of_order_is_decided_in_this_method": true, "net_moment_μB_per_formula_unit": 0.0, "dimensions_of_bonding": 2, "is_polar": false, "nearest_neighbours_Å": {"Mn–F": 2.11, "In–F": 2.46, "Mn–Cl": 2.53}, "neighbours": {"Mn": "2 F at 2.11 Å (180° apart) and 4 Cl at 2.53 Å [MnF₂Cl₄ octahedron]", "In": "3 F (1 at 2.46 and 2 at 2.51 Å) and 1 Cl at 3.27 Å [InF₃Cl, all to one side, with angles of 68, 93 and 116°; 2 more Cl at 3.43 Å]", "Cl": "2 Mn at 2.53 Å (92° apart) and 1 In at 3.27 Å", "F": "1 Mn at 2.11 Å and 3 In (1 at 2.46 and 2 at 2.51 Å)"}, "shortest_distances_of_other_pairs_Å": {"Mn–Mn": 3.65, "In–In": 3.65, "Mn–In": 3.71}, "lowest_mixture_of_other_formulas": [{"formula": "In7Cl9", "space_group": "Pa-3", "share_of_atoms": 0.508, "formation_energy_eV_per_atom": -1.074, "structure_is_from": "the Materials Project"}, {"formula": "MnF2", "space_group": "Pbcn", "share_of_atoms": 0.429, "formation_energy_eV_per_atom": -2.944, "structure_is_from": "the Materials Project"}, {"formula": "In", "share_of_atoms": 0.064}], "energy_above_that_mixture_meV_per_atom": 28}, "notes_on_the_results": {"notes": ["Through its 4 Cl and 2 F, Mn shares edges with 2 Mn and 4 In, and corners with 2 In. Through its 1 Cl and 3 F, In shares edges with 2 Mn and 2 In, and corners with 1 Mn and 2 In (In–F–In 93°).", "The strongest bonds, judged by their lengths, form layers, and the shortest contact between those is Cl–Cl at 3.56 Å.", "The MnF₂ in the mixture lies 3 meV per atom below its usual form, which is in space group P4_2/mnm (COD 9007535).", "Occupations of the d shells' natural orbitals, out of 1 for each spin, with U = 1.7 eV on Mn: Mn, majority 1.00 × 3, 0.99 × 2 and minority 0.10, 0.08, 0.03, 0.02 × 2."]}, "run_times": {"relaxation_and_ground_state": ["The learned potential PET-OMat, first guess at the structure, which DFT may not use (7 atoms): 7 s on 4 vCPUs (AMD EPYC).", "r²SCAN+U+rVV10 single point, 8 runs (spin-polarised): from 6 s (7 atoms, 60 k-points) to 17 s (14 atoms, 40 k-points, light settings) on 4 vCPUs, summing to 94 s.", "r²SCAN+U+rVV10 single point, 4 runs (spin-polarised, light settings): from 6 s (14 atoms, 40 k-points) to 17 s (28 atoms, 48 k-points) on 16 vCPUs (Intel Xeon), summing to 36 s.", "r²SCAN+U+rVV10 relaxation, 4 runs (spin-polarised): from 7 s (7 atoms, 240 k-points, 2 steps) to 39 s (14 atoms, 144 k-points, 4 steps) on 16 vCPUs, summing to 73 s.", "r²SCAN+U+rVV10 single point with band energies, 2 runs (14 atoms, 144 k-points, spin-polarised): 21 s (bands at 45 k-points) and 29 s (bands at 156 k-points) on 16 vCPUs (Intel Xeon).", "Together these used 49 vCPU-minutes."]}}